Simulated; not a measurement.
{"reaction": "[Ru(H₂O)₆]³⁺ + C₂H₃N₄⁻ ⇌ [Ru(C₂H₄N₄)(OH)(H₂O)₄]²⁺ + H₂O", "what": "Binding of C₂H₃N₄⁻, to give Ru(III) with 1 × 3-amino-1,2,4-triazole, at a net charge of +2", "ligand": {"name": "3-amino-1,2,4-triazole", "as_a_neutral_molecule": "C₂H₄N₄", "SMILES_without_its_movable_protons,_and_with_its_donors_numbered": "c1[n:3]c(N)[n-:1][n:2]1"}, "about": "An equilibrium in water at 25 °C and infinite dilution, of the sort that decides what wet etches, cleans and polishes dissolve and keep in solution. A complex here has one central atom, and is given in its lowest form found, with whatever number of bound waters that has. Ions and ligands are crossed to fill series, so many of these species would really precipitate, polymerise or react further, or form too slowly to be seen, and none of that is considered.", "series": ["Binding of C₂H₃N₄⁻, to give M(III) with 1 × 3-amino-1,2,4-triazole, at a net charge of +2", "Binding of L, with a charge of −1, to give Ru(III) with 1 × L, at a net charge of +2", "Binding of C₂H₃N₄⁻, to give Ru(III) with n × 3-amino-1,2,4-triazole, at a net charge of +3 − n"], "method": {"solvent": "There are two models of the water, both inside a continuum. The fuller one gives each solute 12 explicit outer waters, beyond any that are bound to its centre. The other has no outer waters. The continuum has no hydrogen bonds, and hydrates small or highly charged ions too weakly, so without outer waters a reaction that neutralises charge is often too favourable by many powers of ten.", "structures": "The learned potential OrbMol-v2, with a cheap continuum and corrections from DFT, searched the number of bound waters, the donors, the protons' places, the shape and the conformation. The lowest forms were then relaxed in B3LYP-D4 by PySCF, in C-PCM water with SMD's radii, with def2-SVP on H to F, def2-TZVP on heavier atoms (less the main groups' f functions), and diffuse functions on N, chalcogens and halogens. They were ranked by their free energy in ωB97M-V, the main method, less 8 kJ/mol for each bound water, which is our estimate of its gain from outer waters. The lowest was given outer waters, as were any close second and any likely form with one or two more bound waters, which may last only among outer ones. The lowest of those was then taken, by that method and the potential's vibrations, or by DFT's own where those were in doubt. It's used in every method. The model with no outer waters uses the form from which that cluster was begun, which needn't be its own lowest. Except under its clusters, a species is described below as it is with no outer waters.", "outer_waters": "The learned potential searched about 250 arrangements of the outer waters on that form, and B3LYP-D4 relaxed the whole of the likeliest cluster in which the solute keeps its protons and ligands. Its vibrations are from one-sided differences of DFT's forces, less the potential's estimate of their anharmonic error. A solute X has the chemical potential of X(H₂O)₁₂, less that of (H₂O)₁₂ at a twelfth of the liquid's concentration. One minimum so stands for the liquid's many arrangements. Bound waters may come off as it relaxes, which leaves more than 12 outer ones, and those further ones are subtracted at water's own chemical potential. The solute's conformation isn't searched again among the waters, so it may keep an inner hydrogen bond that they would really open. A free ligand, or an ion with only water's ligands, usually has the mean of two or three independent searches. Any CCSD(T) value with outer waters is ωB97M-V's, plus what CCSD(T) changes in the reaction without them, in which each proton is for this counted as H₃O⁺ less H₂O. There is none if a species has another form among the waters.", "free_energies": "All methods share the terms for nuclear motion: a rigid rotor with B3LYP-D4's unscaled harmonic vibrations, from differences of its forces, with Grimme's free-rotor entropy for modes under about 100 cm⁻¹. Small imaginary wavenumbers, which waters' nearly free turns often give, count as real. The terms include the spin's multiplicity and the symmetry number, which for a complex and its clusters is that of its donors on the nearest ideal polyhedron, halved if it's chiral and its ligand isn't. A linear complex has the whole molecule's, if that is larger. Other forms, conformers and orbital degeneracy aren't counted. Solutes are at 1 mol/L, and water is the pure liquid.", "energies": "Final energies are single points by PySCF, in the def2-TZVPD basis with density fitting, in SMD's continuum of water at 25 °C, with SMD18's radii for Br and I and at least 2 Å for each metal. Elements past Kr have def2's scalar-relativistic core potentials, and there is no other relativity, no spin–orbit coupling and no counterpoise correction. The second continuum is C-PCM, with 1.2 times the van der Waals radii (1.32 Å for H, and at least 2.4 Å for metals) and no surface tensions. The values in a vacuum are on the same structures. There most ions with two or more negative charges don't bind their last electrons, which only the basis holds in. Open shells are unrestricted. Several fillings of the centre's open shell were tried where its levels lie close.", "water": "With outer waters, a water molecule's chemical potential is the step from (H₂O)₁₂ to (H₂O)₁₃, by the means of about 16 searches of each. Without them, it's that of one molecule in the continuum, at 55.34 mol/L.", "properties": "Charges, spins and Wiberg's bond orders are of ωB97M-V's orbitals in SMD, in intrinsic atomic orbitals that are built on the free atoms' Hartree–Fock orbitals. The frontier levels are that calculation's too, where the lowest empty one is often a diffuse state, and the dipole is about the centre of mass.", "tests": "Of 464 species that were searched again with twice the starts, 13 came out over 14 kJ/mol lower with outer waters, which is 2.5 powers of ten in a constant, and 13 as much higher. The largest fall was 25 kJ/mol. Of 925 searches of outer waters on ions that had several, 1 ended over 25 kJ/mol above their middle one, or the lower of two. Such a stray is left out, but wouldn't be noticed in a complex with a ligand, which nearly always has only one. In 189 reactions with no outer waters, ωB97M-V/def2-QZVPPD was 2.9 kJ/mol from the main method on average (4.2% of their free energies' mean size). In 189 reactions with no outer waters, ωB97M-V by Psi4 was 0.9 kJ/mol from the main method on average (1.3% of their free energies' mean size).", "runs": "The runs below include those on rival forms, whose warnings needn't apply to the forms that are used."}, "results": [{"model": "with 12 outer waters", "equation": "[Ru(H₂O)₆]³⁺ + C₂H₃N₄⁻ ⇌ [Ru(C₂H₄N₄)(OH)(H₂O)₄]²⁺ + H₂O", "known_error": "Against 553 binding constants that were measured, or follow from measured constants, ωB97M-V's values with 12 outer waters were 2.5 powers of ten off on average (50% of their mean size), with a mean error of +1.8. The other methods' average misses were: PBE0-D3(BJ) 3.3, r²SCAN-D4 2.9, CCSD(T) 2.5 (on 131). Between like-charged cases that differ only in the ion or the ligand, the 2741 changes were off by 67% of their measured mean size, and 92% of the 1754 of a power of ten or more had the right sign. Within one oxidation state, the 2708 changes were off by 67% of their measured mean size, and 92% of the 1736 of a power of ten or more had the right sign. The check of ωB97M-V, whose marks were 2 powers of ten, 50% and 85%, was missed. For the 270 with a ligand that we class, like this one, as binding by one donor, the mean error was +0.3, with a standard deviation of 1.9. For the 51 with this case's charges, the mean error was +0.3, with a standard deviation of 2.1. Too few have this ion or this ligand to give an error for those.", "scatter": "Independent searches of one solute's outer waters scatter by about 6 kJ/mol, which here is a standard deviation of about 1.3 in the value.", "log₁₀ K of binding": {"ωB97M-V": 18.7, "PBE0-D3(BJ)": 19.0, "r²SCAN-D4": 19.2}, "agreement": "The 3 methods agree in sign, and span 0.5, or 3% of ωB97M-V's value. They share the structures and the model of the water, whose errors aren't in that spread."}, {"model": "with no outer waters", "equation": "[Ru(H₂O)₆]³⁺ + C₂H₃N₄⁻ ⇌ [Ru(C₂H₄N₄)(OH)(H₂O)₄]²⁺ + H₂O", "known_error": "Against 553 binding constants that were measured, or follow from measured constants, ωB97M-V's values with no outer waters were 9.3 powers of ten off on average (185% of their mean size), with a mean error of +9.3. The other methods' average misses were: PBE0-D3(BJ) 10.0, r²SCAN-D4 10.1, LC-ωPBE-D3(BJ) 10.4, CCSD(T) 9.1 (on 188). Between like-charged cases that differ only in the ion or the ligand, the 2741 changes were off by 121% of their measured mean size, and 93% of the 1754 of a power of ten or more had the right sign. Within one oxidation state, the 2708 changes were off by 120% of their measured mean size, and 93% of the 1736 of a power of ten or more had the right sign. The check of ωB97M-V, whose marks were 2 powers of ten, 50% and 85%, was missed. For the 270 with a ligand that we class, like this one, as binding by one donor, the mean error was +6.9, with a standard deviation of 5.1. For the 51 with this case's charges, the mean error was +10.5, with a standard deviation of 5.4. Too few have this ion or this ligand to give an error for those.", "log₁₀ K of binding": {"ωB97M-V": 31.9, "PBE0-D3(BJ)": 35.1, "r²SCAN-D4": 35.8, "LC-ωPBE-D3(BJ)": 34.0}, "agreement": "The 4 methods agree in sign, and span 3.9, or 12% of ωB97M-V's value. They share the structures and the model of the water, whose errors aren't in that spread.", "in_another_continuum": {"ωB97M-V in C-PCM": 43.5}}], "free_energy's_parts_kJ_per_mol": {"ωB97M-V energy in a vacuum": -1553.7, "ωB97M-V SMD solvation": 1365.4, "B3LYP-D4 nuclear motion, with spin and symmetry": 6.4, "total with no outer waters": -181.9, "ωB97M-V change to the model with outer waters": 75.4, "total with 12 outer waters": -106.5}, "species": [{"species": "[Ru(H₂O)₆]³⁺", "spin": "doublet", "spins_tried": ["doublet"], "ωB97M-V_⟨S²⟩": 0.752, "coordination_number": 6, "shape": "octahedral", "bonds_to_the_centre": [{"donor": "H₂O", "B3LYP-D4_lengths_Å": [2.025, 2.026, 2.033, 2.034, 2.084, 2.084], "ωB97M-V_bond_orders": [0.41, 0.41, 0.41, 0.41, 0.35, 0.35]}], "ωB97M-V_charges_e": {"Ru": 1.47, "H₂O, on average": 0.26}, "ωB97M-V_spin_on_the_centre": 0.92, "most_positive_proton": {"on": "O", "ωB97M-V_charge_e": 0.459, "B3LYP-D4_bond_length_Å": 0.975}, "ωB97M-V_levels_eV": {"highest filled": -10.667, "lowest empty": -1.834}, "ωB97M-V_dipole_D": 0.03, "ωB97M-V_SMD_solvation_energy_kJ_per_mol": -1990.6, "B3LYP-D4_zero_point_energy_kJ_per_mol": 409.2, "symmetry_number": 24, "searched": {"relaxations by the learned potential": 396, "constitutions ranked by DFT": 6, "forms that DFT began to relax": 10}, "its_clusters_with_outer_waters": [{"hydrogen_bonds_given_to_the_outer_waters": 12, "hydrogen_bonds_taken_from_them": 2, "ωB97M-V_charge_on_them_e": 0.99, "B3LYP-D4_bonds_to_the_centre_Å": {"H₂O": [2.018, 2.02, 2.039, 2.05, 2.105, 2.11]}, "ωB97M-V_chemical_potential_less_that_with_no_outer_waters_kJ_per_mol": -108.7}, {"hydrogen_bonds_given_to_the_outer_waters": 12, "hydrogen_bonds_taken_from_them": 2, "ωB97M-V_charge_on_them_e": 0.98, "B3LYP-D4_bonds_to_the_centre_Å": {"H₂O": [2.026, 2.027, 2.041, 2.057, 2.096, 2.103]}, "ωB97M-V_chemical_potential_less_that_with_no_outer_waters_kJ_per_mol": -104.3}, {"hydrogen_bonds_given_to_the_outer_waters": 12, "hydrogen_bonds_taken_from_them": 2, "ωB97M-V_charge_on_them_e": 1.02, "B3LYP-D4_bonds_to_the_centre_Å": {"H₂O": [2.021, 2.027, 2.031, 2.058, 2.094, 2.121]}, "ωB97M-V_chemical_potential_less_that_with_no_outer_waters_kJ_per_mol": -104.6}]}, {"species": "C₂H₃N₄⁻", "spin": "singlet", "most_positive_proton": {"on": "N", "ωB97M-V_charge_e": 0.317, "B3LYP-D4_bond_length_Å": 1.018}, "ωB97M-V_most_negative_donor's_charge_e": -0.63, "ωB97M-V_levels_eV": {"highest filled": -7.702, "lowest empty": 1.416}, "ωB97M-V_dipole_D": 4.7, "ωB97M-V_SMD_solvation_energy_kJ_per_mol": -287.4, "B3LYP-D4_zero_point_energy_kJ_per_mol": 166.2, "symmetry_number": 1, "searched": {"relaxations by the learned potential": 132, "constitutions ranked by DFT": 1, "forms that DFT began to relax": 2}, "its_clusters_with_outer_waters": [{"hydrogen_bonds_given_to_the_outer_waters": 1, "hydrogen_bonds_taken_from_them": 5, "ωB97M-V_charge_on_them_e": -0.44, "ωB97M-V_chemical_potential_less_that_with_no_outer_waters_kJ_per_mol": -9.5}, {"hydrogen_bonds_given_to_the_outer_waters": 2, "hydrogen_bonds_taken_from_them": 5, "ωB97M-V_charge_on_them_e": -0.41, "ωB97M-V_chemical_potential_less_that_with_no_outer_waters_kJ_per_mol": -6.8}, {"hydrogen_bonds_given_to_the_outer_waters": 2, "hydrogen_bonds_taken_from_them": 6, "ωB97M-V_charge_on_them_e": -0.43, "ωB97M-V_chemical_potential_less_that_with_no_outer_waters_kJ_per_mol": -11.6}]}, {"species": "[Ru(C₂H₄N₄)(OH)(H₂O)₄]²⁺", "spin": "doublet", "spins_tried": ["doublet"], "ωB97M-V_⟨S²⟩": 0.753, "coordination_number": 6, "shape": "octahedral", "opposite_each_other": ["H₂O and H₂O", "H₂O and OH", "H₂O and ring N (like atom 1) of C₂H₄N₄"], "bonds_to_the_centre": [{"donor": "ring N (like atom 1) of C₂H₄N₄", "B3LYP-D4_lengths_Å": [2.006], "ωB97M-V_bond_orders": [0.54]}, {"donor": "OH", "B3LYP-D4_lengths_Å": [1.921], "ωB97M-V_bond_orders": [0.78]}, {"donor": "H₂O", "B3LYP-D4_lengths_Å": [2.099, 2.125, 2.126, 2.136], "ωB97M-V_bond_orders": [0.34, 0.3, 0.28, 0.27]}], "ωB97M-V_charges_e": {"Ru": 1.3, "C₂H₄N₄": 0.42, "OH": -0.46, "H₂O, on average": 0.19}, "ωB97M-V_spin_on_the_centre": 0.83, "the_ligands'_movable_protons_are_on": {"ring N (like atom 3)": 1}, "most_positive_proton": {"on": "O", "ωB97M-V_charge_e": 0.447, "B3LYP-D4_bond_length_Å": 0.973}, "ωB97M-V_levels_eV": {"highest filled": -9.028, "lowest empty": -0.784}, "ωB97M-V_dipole_D": 11.84, "ωB97M-V_SMD_solvation_energy_kJ_per_mol": -881.8, "B3LYP-D4_zero_point_energy_kJ_per_mol": 510.5, "symmetry_number": 1, "searched": {"relaxations by the learned potential": 352, "constitutions ranked by DFT": 49, "forms that DFT began to relax": 18}, "B3LYP-D4_harmonic_wavenumbers_cm⁻¹": "27 62 99 117 129 140 144 161 164 185 194 210 213 228 251 255 292 322 346 359 372 379 406 438 476 496 508 535 589 606 621 661 703 722 733 753 756 771 876 917 951 984 1037 1092 1118 1158 1279 1397 1491 1548 1579 1586 1592 1593 1614 1689 3284 3352 3500 3583 3660 3709 3722 3726 3738 3759 3781 3798 3801", "B3LYP-D4_atoms_Å": "Ru 0.000 0.000 0.000; C -1.510 -2.822 2.486; N -0.855 -2.135 3.473; C -0.237 -1.080 2.876; N 0.499 -0.161 3.497; N -0.519 -1.144 1.564; N -1.324 -2.247 1.336; H -2.099 -3.719 2.666; H 0.658 -0.218 4.498; H 0.936 0.577 2.947; O -1.465 1.220 0.235; O 1.692 -1.261 -0.325; O -1.221 -1.281 -1.128; O 0.618 1.061 -1.735; O 1.175 1.360 1.135; H -0.829 -2.367 4.465; H -2.295 0.833 -0.091; H 2.444 -1.145 0.280; H 1.515 -2.217 -0.359; H -0.760 -1.741 -1.850; H -1.506 -1.977 -0.481; H 1.499 1.470 -1.684; H 0.601 0.557 -2.567; H 0.823 2.267 1.102; H 2.101 1.423 0.844", "its_clusters_with_outer_waters": [{"hydrogen_bonds_given_to_the_outer_waters": 8, "hydrogen_bonds_taken_from_them": 2, "ωB97M-V_charge_on_them_e": 0.56, "B3LYP-D4_bonds_to_the_centre_Å": {"ring N (like atom 1) of C₂H₄N₄": [2.023], "OH": [1.955], "H₂O": [2.095, 2.099, 2.112, 2.112]}, "ωB97M-V_chemical_potential_less_that_with_no_outer_waters_kJ_per_mol": -48.8}], "the_first_cluster's_B3LYP-D4_atoms_Å": "Ru 0.000 0.000 0.000; C -0.854 -2.717 2.926; N -0.434 -1.736 3.776; C -0.031 -0.700 2.993; N 0.407 0.484 3.438; N -0.202 -1.059 1.712; N -0.730 -2.339 1.685; H -1.228 -3.683 3.260; H 0.641 0.588 4.420; H 0.839 1.104 2.749; O -1.477 1.189 0.477; O 1.631 -1.191 -0.570; O -1.403 -1.332 -0.847; O 0.233 0.972 -1.841; O 1.331 1.363 0.911; H -0.419 -1.766 4.820; H -2.332 0.739 0.380; H 2.489 -0.884 -0.175; H 1.522 -2.171 -0.443; H -1.044 -1.898 -1.584; H -1.621 -1.975 -0.142; H 1.008 1.587 -1.932; H 0.279 0.349 -2.622; H 1.293 2.309 0.587; H 2.270 1.044 0.816; O -1.495 3.758 -0.187; H -1.801 3.828 -1.103; H -1.535 2.782 0.031; O 2.300 2.708 -2.091; H 2.241 3.241 -2.898; H 1.977 3.292 -1.354; O 2.408 -5.797 0.669; H 3.361 -5.622 0.614; H 2.283 -6.618 0.166; O 0.885 -3.728 -0.271; H 0.242 -3.494 0.432; H 1.434 -4.476 0.069; O 0.365 -0.701 -3.908; H 1.262 -0.720 -4.273; H 0.225 -1.594 -3.515; O 5.308 -0.575 2.567; H 5.074 -1.445 2.928; H 5.237 0.028 3.325; O 1.189 3.862 0.041; H 0.206 3.962 -0.064; H 1.501 4.577 0.645; O 4.767 1.648 -1.481; H 3.913 2.056 -1.767; H 5.069 1.133 -2.244; O -0.282 -3.026 -2.603; H -0.857 -3.697 -3.000; H 0.193 -3.466 -1.853; O 3.658 0.152 0.494; H 4.183 0.640 -0.190; H 4.266 -0.098 1.230; O 2.078 5.855 1.718; H 3.019 6.060 1.592; H 2.007 5.611 2.654; O -0.352 -1.738 6.549; H 0.100 -2.507 6.931; H -1.224 -1.730 6.975"}], "run_times": ["a search by a learned potential (OrbMol-v2, with a cheap continuum), with single points by B3LYP-D4 in C-PCM water in PySCF, 4 runs (3 to 19 atoms): 18 to 195 s each on 8 vCPUs (AMD EPYC).", "relaxation of the likeliest forms by B3LYP-D4 in C-PCM water, in PySCF, 2 runs (19 atoms): 747 to 863 s each on 8 vCPUs (AMD EPYC).", "a search by a learned potential (OrbMol-v2, with a cheap continuum), with single points and forces by B3LYP-D4 in C-PCM water in PySCF, 3 runs (19 to 28 atoms): 160 to 1,509 s each on 8 vCPUs (AMD EPYC, Intel Xeon).", "relaxation of the likeliest forms by B3LYP-D4 in C-PCM water, in PySCF, 2 runs (3 to 9 atoms): 17 to 46 s each on 4 vCPUs (AMD EPYC).", "vibrations by B3LYP-D4 in C-PCM water, in PySCF, 2 runs (3 to 9 atoms): 5 to 106 s each on 4 vCPUs (AMD EPYC).", "def2-TZVPD single points in PySCF, in four functionals in SMD water, and in ωB97M-V also in C-PCM and a vacuum, 11 runs (3 to 25 atoms): 11 to 1,522 s each on 4 vCPUs (AMD EPYC, Intel Xeon).", "vibrations by B3LYP-D4 in C-PCM water, in PySCF, 2 runs (19 to 25 atoms): 388 to 1,353 s each on 16 vCPUs (AMD EPYC, Intel Xeon).", "a search of outer waters by a learned potential (OrbMol-v2, with a cheap continuum), 7 runs (45 to 61 atoms): 541 to 1,511 s each on 32 vCPUs (AMD EPYC, Intel Xeon).", "relaxation with outer waters by B3LYP-D4 in C-PCM water, in PySCF, 6 runs (45 to 55 atoms): 296 to 1,447 s each on 16 vCPUs (AMD EPYC, Intel Xeon).", "vibrations with outer waters by B3LYP-D4 in C-PCM water, in PySCF, 17 runs (45 to 61 atoms): 1,395 to 2,696 s each on 32 vCPUs (AMD EPYC, Intel Xeon).", "def2-TZVPD single points in PySCF, in three functionals in SMD water, 6 runs (45 to 55 atoms): 493 to 2,246 s each on 16 vCPUs (AMD EPYC).", "relaxation of the likeliest forms by B3LYP-D4 in C-PCM water, in PySCF, 2 runs (25 atoms): 1,737 to 2,762 s each on 16 vCPUs (AMD EPYC, Intel Xeon).", "relaxation with outer waters by B3LYP-D4 in C-PCM water, in PySCF (61 atoms): 1,691 s on 32 vCPUs (AMD EPYC).", "def2-TZVPD single points in PySCF, in three functionals in SMD water (61 atoms): 1,716 s on 32 vCPUs (AMD EPYC)."]}